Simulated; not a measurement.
{"material": "amorphous SiO₂/largely crystalline HfO₂ with an oxide layer of Ac, at 3.6×10¹⁴ cations/cm²", "family": "thinner and thicker dipole layers between amorphous silica and largely crystalline hafnia", "design": {"dopant": "Ac", "codopant": null, "share": 50, "cations": 4}, "added_cations_1e14_per_cm2": {"Ac": 3.63}, "method": "Learned potentials made this structure. NEP89 quenched the two films, and PET-MAD relaxed them, and then, with every mass set to 25 u, melted the middle of the stack at 5000 K, held it at 3200 K for 4.5 ps, cooled it to 1400 K in 9 ps and then to 100 K, and relaxed it. r²SCAN at 500 eV (PAW, Γ point, dipole correction) then relaxed it for up to 12 steps, towards 0.12 eV/Å. Atoms tagged 0 stayed where the potentials put them, and those tagged 2 moved as one body. The undoped stacks' and crystalline oxides' values were calculated beforehand in the DFT code, with the same PAW files. A threshold shift is the vacuum step of a blank, which is the same stack with a layer of HfO₂, less this stack's. The blank's layer has as many cations as this one. What HSE06 adds to the blank is taken from a blank with eight. No cell was tested for whether bonds still join the silica to the hafnia.", "check_against_measurements": "At this dose the method failed its check. With La, Al and Y, mean shifts from the blank were 0.165 V off, where predicting no shift gives 0.166, though the three came out in the measured order. From the stack with no layer, which wasn't the check's zero, they were 0.05 V off. The measured values were interpolated or scaled from other doses, and the other elements and quantities are unchecked at this one. No measured shift was compared for Ac.", "limits": "There is no silicon channel, gate metal or fixed charge, and the layer was put at the interface by hand. The potentials have no explicit long-range electrostatics. PET-MAD's energies favour large dipoles more than r²SCAN's do, so it probably exaggerates differences between layers. The slab's free faces can set its gap. The melt's height is fixed by an assumed volume for each oxide, which the added thickness mostly repeats.", "note": "This is one small glass. Its step scatters from glass to glass by 0.6 to 1.2 V, depending on the layer, so only the mean of many is a prediction. A state's shares are as the DFT code divides it among the atoms, and another division would give other shares.", "zero_of_the_shifts": "The blank only adds HfO₂ to HfO₂, which should shift nothing, yet its vacuum step lies 0.21 ± 0.05 V from that of the stack with no layer, for an unknown cause. So the zero of these shifts is unsure by about that much, and those from the blank were mostly more negative than the measured ones.", "threshold_shift_of_all_cells_V": {"mean": -0.321, "standard_error": 0.074, "cells": 128, "mean_from_the_stack_with_no_layer": -0.108}, "r2SCAN": {"vacuum_step_hafnia_less_silica_eV": -1.752, "slab_gap_eV": 4.138, "highest_filled_state_shares": {"O": 0.93, "Si": 0.04, "Hf": 0.0, "Ac": 0.03}, "lowest_empty_state_shares": {"O": 0.41, "Si": 0.0, "Hf": 0.59, "Ac": 0.0}, "threshold_shift_V": 0.137, "largest_force_left_eV_per_angstrom": 0.055, "dopants": {"Ac": {"effective_coordination_number": 5.13, "oxygen_bond_angstrom": 2.492, "share_of_its_oxygens_on_Si": 0.53, "share_of_its_oxygens_on_Hf": 0.47}}, "Si_O_Si_bridges": 44, "oxygens_on_one_Si": 8, "O_O_bonds": 0}, "structure_from_the_learned_potentials": {"cell_angstrom": [10.5, 10.5, 28.0], "elements": "O O Si O O O O Si O O O Si O O O Si O Si Si O O O O O O O Si O Si Si O O O Si O O Si O Si O Si O O O O Si O O Si O Si O O O O Si O O Si O O Si Si O O Si Si O Si Si O O O O Hf O O O O O O O O O Hf Hf O Hf Hf O O Hf O Hf O O O Hf O Hf Hf O O O O O O Hf Hf O O O Hf Hf O O Hf O Hf O O Hf O O O Hf O O O O Hf Hf O Hf O O O Hf O O O O Hf Hf O Ac O Ac O O O Ac Ac O", "tags": "1000100110000110010010110010011010101111100110011111001110000100111100112212111222122212111221121121212122212211121212112222122111122211211121211111111111", "positions_angstrom": [[6.401, 9.206, 9.764], [10.329, 9.98, 5.382], [3.38, 1.358, 6.085], [6.757, 5.049, 8.279], [0.69, 9.464, 9.934], [6.169, 8.656, 5.582], [4.841, 9.188, 7.764], [3.629, 8.568, 11.811], [0.392, 0.516, 12.242], [3.032, 5.545, 5.157], [8.821, 7.913, 5.458], [7.364, 7.682, 6.125], [7.902, 3.769, 6.31], [8.435, 7.964, 10.397], [3.095, 2.303, 10.492], [0.332, 0.782, 6.2], [10.494, 8.426, 7.49], [4.053, 2.124, 9.158], [10.331, 9.633, 8.58], [9.469, 2.91, 8.306], [8.153, 5.003, 12.874], [4.723, 3.605, 8.906], [5.307, 5.767, 10.375], [5.036, 0.862, 9.506], [10.488, 4.592, 6.602], [1.016, 7.548, 5.191], [10.215, 3.503, 9.6], [3.54, 8.05, 5.819], [9.413, 3.357, 6.746], [4.627, 5.714, 11.849], [0.305, 2.717, 15.388], [0.295, 0.471, 7.804], [10.487, 2.093, 10.38], [10.304, 8.426, 5.86], [3.499, 6.937, 11.883], [1.853, 0.997, 5.765], [0.728, 9.551, 11.525], [8.666, 0.048, 11.261], [3.308, 2.773, 12.088], [5.542, 6.008, 13.143], [9.617, 1.352, 11.527], [9.912, 2.078, 5.878], [6.963, 6.157, 5.822], [6.871, 3.756, 10.704], [0.926, 4.464, 9.078], [3.625, 4.202, 5.923], [1.872, 6.428, 7.322], [2.115, 9.133, 12.209], [7.73, 8.64, 9.087], [3.893, 9.103, 10.308], [5.945, 4.498, 9.573], [8.697, 2.472, 12.226], [3.558, 1.579, 7.692], [3.666, 2.724, 5.234], [4.318, 1.798, 12.861], [4.98, 9.759, 9.286], [4.508, 9.022, 13.055], [4.324, 0.111, 5.618], [2.386, 6.914, 5.839], [5.187, 4.408, 6.291], [7.48, 7.823, 7.725], [8.559, 8.956, 11.706], [4.714, 9.126, 6.163], [2.556, 3.998, 7.147], [10.117, 8.595, 12.231], [1.79, 2.702, 14.632], [8.215, 3.984, 11.676], [9.35, 4.43, 10.582], [6.7, 4.818, 6.668], [1.29, 4.928, 7.558], [7.582, 8.696, 12.902], [8.742, 9.848, 8.725], [6.37, 5.703, 22.779], [1.12, 8.457, 21.018], [3.112, 3.523, 17.295], [1.111, 5.729, 20.827], [2.848, 8.795, 15.409], [8.113, 4.621, 17.03], [2.783, 3.81, 15.315], [4.624, 8.459, 21.006], [4.622, 0.484, 20.821], [6.37, 0.453, 22.774], [6.376, 1.883, 18.984], [2.867, 5.704, 22.772], [9.872, 9.577, 21.316], [8.118, 1.74, 22.411], [2.999, 4.562, 19.11], [8.118, 6.988, 22.408], [1.1, 0.616, 18.772], [10.078, 1.861, 18.455], [1.143, 4.37, 17.352], [4.62, 1.741, 22.405], [4.618, 3.207, 21.016], [4.65, 0.758, 18.646], [6.417, 4.571, 19.159], [9.869, 8.141, 22.843], [6.352, 7.106, 18.902], [8.111, 0.688, 18.638], [6.367, 8.144, 22.83], [4.588, 6.042, 18.768], [4.619, 6.994, 22.4], [9.83, 9.862, 19.153], [6.367, 2.894, 22.84], [8.03, 2.118, 17.073], [1.115, 3.204, 21.015], [9.867, 5.7, 22.779], [8.126, 8.454, 21.018], [9.765, 8.458, 17.397], [9.865, 4.323, 21.308], [9.866, 2.892, 22.836], [8.066, 7.266, 17.099], [9.765, 4.529, 19.076], [8.122, 5.929, 18.689], [2.866, 4.325, 21.308], [9.786, 8.318, 15.379], [2.873, 8.143, 22.829], [2.766, 8.564, 17.525], [9.873, 0.451, 22.787], [9.807, 3.376, 17.161], [4.442, 7.411, 17.228], [2.867, 2.893, 22.835], [2.872, 9.576, 21.304], [8.125, 0.478, 20.83], [4.621, 5.728, 20.823], [8.063, 9.804, 17.194], [1.118, 1.74, 22.407], [2.874, 0.452, 22.772], [9.841, 7.058, 18.914], [1.146, 7.333, 17.196], [6.348, 9.881, 19.119], [6.443, 3.323, 17.564], [6.37, 4.325, 21.31], [8.116, 3.2, 21.016], [1.116, 6.99, 22.407], [2.704, 1.829, 18.389], [2.809, 7.09, 19.04], [8.117, 5.728, 20.826], [1.091, 5.913, 18.71], [4.806, 2.193, 16.995], [2.88, 9.875, 19.137], [1.115, 0.482, 20.826], [0.997, 9.92, 17.158], [6.376, 9.576, 21.305], [6.359, 8.518, 17.395], [1.896, 2.855, 12.99], [4.658, 0.302, 14.618], [3.821, 4.327, 12.025], [4.123, 6.822, 14.838], [4.776, 4.768, 17.121], [6.08, 8.103, 15.391], [4.682, 9.967, 17.134], [0.84, 9.87, 14.658], [7.936, 6.894, 14.328], [2.416, 1.214, 14.989]]}, "structure_after_r2SCAN": {"cell_angstrom": [10.5, 10.5, 28.0], "elements": "O O Si O O O O Si O O O Si O O O Si O Si Si O O O O O O O Si O Si Si O O O Si O O Si O Si O Si O O O O Si O O Si O Si O O O O Si O O Si O O Si Si O O Si Si O Si Si O O O O Hf O O O O O O O O O Hf Hf O Hf Hf O O Hf O Hf O O O Hf O Hf Hf O O O O O O Hf Hf O O O Hf Hf O O Hf O Hf O O Hf O O O Hf O O O O Hf Hf O Hf O O O Hf O O O O Hf Hf O Ac O Ac O O O Ac Ac O", "tags": "1000100110000110010010110010011010101111100110011111001110000100111100112212111222122212111221121121212122212211121212112222122111122211211121211111111111", "positions_angstrom": [[6.408, 9.211, 9.762], [10.329, 9.98, 5.382], [3.38, 1.358, 6.085], [6.757, 5.049, 8.279], [0.706, 9.428, 9.907], [6.169, 8.656, 5.582], [4.841, 9.188, 7.764], [3.595, 8.473, 11.743], [0.401, 0.467, 12.2], [3.032, 5.545, 5.157], [8.821, 7.913, 5.458], [7.364, 7.682, 6.125], [7.902, 3.769, 6.31], [8.448, 7.928, 10.347], [3.031, 2.265, 10.427], [0.332, 0.782, 6.2], [10.494, 8.426, 7.49], [4.05, 2.117, 9.15], [10.331, 9.633, 8.58], [9.469, 2.91, 8.306], [8.084, 4.863, 12.88], [4.723, 3.605, 8.906], [5.336, 5.732, 10.361], [5.031, 0.855, 9.508], [10.488, 4.592, 6.602], [1.016, 7.548, 5.191], [10.224, 3.485, 9.602], [3.54, 8.05, 5.819], [9.413, 3.357, 6.746], [4.578, 5.637, 11.785], [0.139, 2.645, 15.224], [0.295, 0.471, 7.804], [10.498, 2.06, 10.352], [10.304, 8.426, 5.86], [3.43, 6.841, 11.768], [1.853, 0.997, 5.765], [0.726, 9.497, 11.496], [8.681, -0.012, 11.226], [3.224, 2.71, 12.026], [5.467, 5.916, 13.096], [9.629, 1.295, 11.481], [9.912, 2.078, 5.878], [6.963, 6.157, 5.822], [6.879, 3.674, 10.655], [0.922, 4.464, 9.075], [3.625, 4.202, 5.923], [1.872, 6.428, 7.322], [2.104, 9.062, 12.166], [7.732, 8.645, 9.075], [3.882, 9.062, 10.266], [5.961, 4.465, 9.562], [8.688, 2.385, 12.193], [3.558, 1.579, 7.692], [3.666, 2.724, 5.234], [4.187, 1.71, 12.81], [4.982, 9.751, 9.286], [4.487, 8.859, 12.989], [4.324, 0.111, 5.618], [2.386, 6.914, 5.839], [5.187, 4.408, 6.291], [7.48, 7.823, 7.725], [8.559, 8.898, 11.674], [4.714, 9.126, 6.163], [2.556, 3.998, 7.147], [10.115, 8.542, 12.197], [1.655, 2.665, 14.52], [8.197, 3.891, 11.654], [9.353, 4.384, 10.602], [6.7, 4.818, 6.668], [1.29, 4.928, 7.558], [7.57, 8.634, 12.848], [8.741, 9.855, 8.709], [6.21, 5.514, 22.654], [0.96, 8.268, 20.894], [2.96, 3.336, 17.147], [0.952, 5.54, 20.702], [2.694, 8.688, 15.328], [7.952, 4.449, 16.898], [2.596, 3.823, 15.203], [4.464, 8.269, 20.882], [4.462, 0.294, 20.697], [6.21, 0.263, 22.65], [6.224, 1.702, 18.866], [2.708, 5.515, 22.648], [9.713, 9.387, 21.191], [7.958, 1.55, 22.287], [2.85, 4.363, 18.98], [7.959, 6.799, 22.284], [0.957, 0.454, 18.661], [9.936, 1.67, 18.282], [0.977, 4.181, 17.26], [4.46, 1.552, 22.281], [4.459, 3.018, 20.892], [4.489, 0.587, 18.534], [6.267, 4.376, 19.046], [9.71, 7.952, 22.719], [6.192, 6.907, 18.788], [7.966, 0.514, 18.515], [6.208, 7.955, 22.706], [4.429, 5.85, 18.638], [4.46, 6.804, 22.276], [9.679, 9.686, 19.052], [6.208, 2.704, 22.715], [7.871, 1.934, 16.95], [0.956, 3.015, 20.891], [9.707, 5.51, 22.654], [7.966, 8.264, 20.894], [9.622, 8.284, 17.301], [9.705, 4.134, 21.184], [9.706, 2.702, 22.712], [7.922, 7.1, 16.995], [9.59, 4.327, 18.96], [7.966, 5.745, 18.561], [2.706, 4.136, 21.184], [9.674, 8.23, 15.314], [2.713, 7.954, 22.705], [2.612, 8.393, 17.412], [9.713, 0.262, 22.663], [9.643, 3.211, 17.017], [4.278, 7.221, 17.116], [2.707, 2.704, 22.711], [2.713, 9.387, 21.18], [7.965, 0.288, 20.706], [4.461, 5.539, 20.699], [7.911, 9.639, 17.102], [0.958, 1.551, 22.283], [2.714, 0.263, 22.648], [9.688, 6.859, 18.815], [0.994, 7.142, 17.092], [6.194, 9.701, 19.02], [6.288, 3.138, 17.442], [6.21, 4.136, 21.186], [7.956, 3.011, 20.891], [0.957, 6.801, 22.283], [2.556, 1.65, 18.279], [2.655, 6.904, 18.939], [7.957, 5.539, 20.702], [0.939, 5.733, 18.588], [4.656, 2.006, 16.874], [2.722, 9.694, 19.038], [0.955, 0.292, 20.702], [0.858, 9.742, 17.082], [6.216, 9.387, 21.18], [6.196, 8.342, 17.289], [1.786, 2.828, 12.884], [4.567, 0.144, 14.554], [3.772, 4.252, 11.954], [3.929, 6.678, 14.709], [4.625, 4.57, 17.009], [5.921, 8.018, 15.322], [4.519, 9.783, 17.062], [0.696, 9.844, 14.61], [7.8, 6.786, 14.28], [2.299, 1.223, 14.987]]}, "run_times": ["melt and quench of 2 cells with the learned potential PET-MAD, 64 runs (154 atoms): 1,925 to 4,629 s each on 4 vCPUs (AMD EPYC, Intel Xeon).", "r²SCAN relaxation, 128 runs (154 atoms): 229 to 1,231 s each on 16 vCPUs (AMD EPYC, Intel Xeon).", "HSE06 single point, 4 runs (154 atoms): 626 to 1,275 s each on 16 vCPUs (AMD EPYC)."]}